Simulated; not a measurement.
{"formula": "ZrRhSb", "space_group": "F-43m", "property": "point defect", "of": {"defect": "Se on Sb's site"}, "method": {"name": "HSE06 supercell at one k-point, with the atoms held where r²SCAN left them after a search in PBEsol, and corrected for its size", "program": "VASP 6.6.1, with our DFT code for the band gap and the permittivities, and pydefect 0.10.1 for the correction"}, "notes": ["Charges from +1 to −1 were calculated, in a supercell of 48 atoms whose images lie 10.9 Å apart. There, at one mean-value k-point, away from Γ, VASP relaxed ten defect structures with PBEsol, and then, with r²SCAN, the best at each charge that the defect held. A relaxation stops, often at its first step in the second functional, once it is predicted to gain under 4 meV more in the first or 8 meV in the second, and that gain is counted. One that runs out of steps may have up to 50 meV left. The size correction (after Kumagai and Oba) uses a static permittivity of 22.", "Only the nearest neighbours are listed, so longer bonds may be left out.", "A shallow level's depth isn't the hybrid's own, since the model takes its mass and permittivity from the study in r²SCAN.", "The remaining notes are on the crystal's structure and ground state.", "The gap in r²SCAN is typically 20 to 30% too narrow, by our tests."], "caution": "Some of these results are doubtful; see the notes after them.", "values": {"host_band_gap_eV": 1.54, "stable_charges": [1, 0], "further_charges_may_be_stable": true, "transition_levels": [{"charges": "+1/0", "above_valence_band_eV": 1.49, "below_conduction_band_eV": 0.05, "kind": "shallow donor"}]}, "structure": {"cell": {"a": 6.296}, "sites": [["Zr", "4a", 0, 0, 0], ["Rh", "4c", 0.25, 0.25, 0.25], ["Sb", "4b", 0.5, 0.5, 0.5]], "relaxed_in": "r²SCAN", "starting_structure": "a calculated one from the Materials Project"}, "ground_state": {"method": "r²SCAN", "program": "our DFT code", "energy_above_hull_meV_per_atom": 0, "magnetic_order": "none"}, "notes_on_the_results": {"notes": ["VASP then ran HSE06 on two of the defect's structures and on the perfect cell, with the atoms held. Those are the states that were stable in r²SCAN or might become so, and the hybrid hasn't tested any other charge. The valence-band top is the perfect cell's highest level, moved by r²SCAN's step from its k-point to the true top, and the gap of 1.5 eV is HSE06's by our DFT code. These values leave out spin–orbit coupling, which narrows the ground state's gap by 0.05 eV.", "As the Fermi level rises through the gap, the defect's charge goes from +1 to 0. (+1/0) is shallow: no deeper state of its electron was found, and a hydrogen-like model with a calculated band mass of 1.6 free-electron masses binds it by roughly 0.047 eV. No negative state was found to be stable in the gap.", "Counting from the valence-band top, the study from r²SCAN's energies, in the same gap, has (+1/0) shallow, about 0.047 eV from the conduction-band bottom by a hydrogen-like model.", "At a charge of +1, it has 4 Rh at 2.69 Å and 6 Zr at 3.14 Å, where Sb had 4 Rh at 2.73 Å and 6 Zr at 3.15 Å.", "In HSE06 some of the charge is in a band at a charge of 0, so that state is left out.", "This method can miss carriers that trap themselves on low-spin Co in its oxides, so it may miss one on Rh here, and a shallow level may in truth be deep. At a charge of −1 the extra electrons spread widely from each of the search's usual starting structures that settled in PBEsol, whose conduction band lies too low. So four distorted starting structures were relaxed again at a k-point where that band lies 0.22 eV higher. None gave a settled structure with those electrons localised in the gap. A DX centre isn't ruled out.", "These further numbers aren't settled. A state at a charge of 0 isn't counted, since some of the charge is in a band. If it is counted, then by HSE06's own states, at +1 and 0, (+1/0) lies 0.14 eV below the conduction-band bottom. The energy of so spread an electron depends on the cell. At its one k-point, the perfect crystal's lowest empty level lies 0.12 eV above the conduction-band bottom, and the electron gains up to 0.13 eV by exchange with itself."], "on_the_method": {"known_error": "Twenty donors' levels were 0.13 eV from measured ones on average, but the eight deeper than 0.1 eV were 0.3 off and the worst 1.2."}}, "run_times": {"this_property": ["Our DFT code, r²SCAN single point (3 atoms, 5×5×5 k-mesh): 5 s on 4 vCPUs (Intel Xeon).", "Our DFT code, HSE06 single point with band energies (3 atoms, 6×6×6 k-mesh, bands at 3 k-points): 20 s on 16 vCPUs (Intel Xeon).", "Our DFT code, r²SCAN single point with band energies (3 atoms, 7×7×7 k-mesh, bands at 4 k-points): 7 s on 4 vCPUs (Intel Xeon).", "Our DFT code, r²SCAN DFPT Γ-point phonons, permittivity and Born charges with their ground state (3 atoms, 6×6×6 k-mesh, further k-points of its own for the field's response): 19 s on 4 vCPUs (AMD EPYC).", "pydefect, finite-size charge corrections, 10 runs: 2 to 3 s each on 4 vCPUs (AMD EPYC), summing to 21 s.", "Its runs, timed or not, include those on the perfect crystal, and the semilocal search for the defect's structures."]}}